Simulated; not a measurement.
{"formula": "Cr7Mn", "space_group": "R-3m", "property": "magnetic moments under pressure", "method": {"name": "r²SCAN, from cells of slightly less and more volume with the shape and atoms relaxed, at 0 K", "program": "dft", "known_error": "In our tests of r²SCAN on three strongly magnetic metals, the net moment's fall with pressure was within 12% of the measured one in two of them, but three times too small in YFe₂, and in 29 crystals whose d ln m/d ln V was 1 or more, another meta-GGA found no magnetic order in half, and typically differed by a factor of two in the rest."}, "notes": ["r²SCAN can give V, Cr or Mn moments that are too large, or that the real metal lacks, and may then make it far too soft. In one test, on ten metals in which a third or more of the atoms were of those elements and had at least 1 μB, three bulk moduli were 24 to 43% below the measured ones, and the rest within 18%.", "The remaining notes are on the crystal's structure and ground state.", "r²SCAN puts the magnetic metals Cr, Fe and Co too low in energy beside many of their compounds, so one that has been made can seem unstable, most of all where that element is among its competing phases.", "r²SCAN can give a metal moments that are too large, or that the real one lacks, and can choose the wrong order.", "r²SCAN's large moments on Cr made several metals' volumes over 5% too large in our tests."], "structure": {"cell": {"a": 8.421, "c": 10.315}, "sites": [["Cr", "6c", 0, 0, 0.1243], ["Cr", "18h", 0.167, 0.833, 0.4585], ["Cr", "18h", 0.1662, 0.8338, 0.9581], ["Mn", "6c", 0, 0, 0.3739]], "relaxed_in": "r²SCAN", "starting_structure": "a calculated one from the Alexandria database"}, "values": {"log_moment_slope_with_log_volume": 1.65, "hydrostatic_bulk_modulus_GPa": 81.9}, "ground_state": {"method": "r²SCAN", "program": "dft", "energy_above_hull_meV_per_atom": 18, "magnetic_order": "antiferromagnetic"}, "notes_on_the_results": {"notes": ["With 2% less and more volume (steps of 0.02 in ln V), and the shape and atoms relaxed, in the same magnetic order, the pressure changes by +1.68 and −1.59 GPa, which is a bulk modulus of 81.9 GPa. Each 1% of volume changes a by 0.33% and c by 0.34%.", "The integral of the spin density's size, which is 2.91 μB per atom, changes by −3.42% when squeezed and by +3.20% when stretched, so d ln m/d ln V is 1.65."]}, "run_times": {"this_property": ["r²SCAN relaxation in a fixed cell, 5 runs (16 atoms, 500 k-points, spin-polarised): from 50 s (1 step) to 98 s (3 steps) on 16 vCPUs (Intel Xeon), summing to 5.5 min."]}}